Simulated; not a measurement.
{"formula": "AgAu5Zn2", "space_group": "Immm", "property": "orbital make-up of the electronic states", "method": {"name": "r²SCAN, with Löwdin's projections of the states", "program": "our DFT code", "known_error": "In our tests on 61 crystals, our DFT code and VASP agreed within 0.05 eV on a centre and 1 point on a share nine times in ten, but another choice of orbitals often changes a share by 10 to 60% of itself, and typically moves a centre by 0.1 eV, or by 0.3 for an early metal's d and 0.7 for a metal's p."}, "notes": ["Our DFT code projects the states on free atoms' orbitals, made orthogonal by Löwdin's method, and our own script averages over energy, so counts and shares are approximate.", "A shell's centre is the mean energy of the middle 80% of its filled states, over all its element's atoms, and its marks are the means around their 10% and 90% points. Its count includes its share of the bonds, so a formally empty shell has one too.", "In our tests against measurement (in arXiv:1505.05245 and arXiv:2007.11150), r²SCAN put the d states of Zn and Cd 1.6 to 3.2 eV too high.", "Energies are from the Fermi level, and states are counted down to −12 eV, or −17 for Zn 3d. A shell may have gaps between its marks, so its centre is a mean and needn't be a level. Weight in a distant band can pull a mark far out, and the centre too.", "Densities of states are of both spins, and are converged to about 5%, except beside narrow peaks and in dips. Those at the Fermi level are averaged over about 0.1 eV, so beside a steep edge they take in its tail.", "These states are calculated without spin–orbit coupling, which would split Au 5d."], "caution": "Some of these results are doubtful; see the notes after them.", "values": {"filled_shells": {"Ag 4d": {"electrons_per_atom": 9.9, "centre_eV": -4.5, "lower_mark_eV": -5.9, "upper_mark_eV": -3.2}, "Au 5d": {"electrons_per_atom": 9.8, "centre_eV": -4.63, "lower_mark_eV": -6.6, "upper_mark_eV": -2.8}, "Zn 3d": {"electrons_per_atom": 10.0, "centre_eV": -7.73, "lower_mark_eV": -8.0, "upper_mark_eV": -6.6}}, "states_at_the_fermi_level_per_eV_per_atom": 0.28, "mean_states_per_eV_per_atom_in_ranges_from_the_fermi_level": {"−1.5 to 0 eV": 0.28, "−0.3 to 0 eV": 0.27, "0 to 0.3 eV": 0.27, "0 to 1.5 eV": 0.24}, "shares_at_the_fermi_level_percent": {"Au 5d": 18, "Ag 4d": 2, "the rest": 79}, "states_at_the_fermi_level_per_eV_per_atom_of_its_element": {"Ag 4d": 0.039, "Au 5d": 0.082, "Zn 3d": 0.004}}, "structure": {"cell": {"a": 2.977, "b": 8.424, "c": 10.778}, "sites": [["Ag", "2a", 0, 0, 0], ["Au", "2d", 0.5, 0, 0.5], ["Au", "8l", 0, 0.2411, 0.3681], ["Zn", "4j", 0.5, 0, 0.2541]], "relaxed_in": "r²SCAN", "starting_structure": "a calculated one from the Alexandria database"}, "ground_state": {"method": "r²SCAN", "program": "our DFT code", "energy_above_hull_meV_per_atom": 50, "magnetic_order": "none"}, "notes_on_the_results": {"notes": ["Within 1.5 eV of the Fermi level the density of states, per eV and atom and averaged over about 0.1 eV, is highest (0.30) at the lower end of that range. Within 1.5 eV of the Fermi level it is lowest (0.22) at the upper end of that range.", "The rest of the states lies in shells that aren't named, such as most elements' outer s, or in no orbital, as between the atoms. At the Fermi level it is so large that the named shells are a poor description. Most metals' empty p shells aren't projected on, so their neighbours' counts and shares take in part of that weight.", "The remaining notes are on the crystal's structure and ground state.", "Another structure of this formula, one from Alexandria in space group Pbam, lies 19 meV per atom below the crystal."]}, "run_times": {"this_property": ["Our DFT code, r²SCAN single point with density of states (8 atoms, 13×13×13 k-mesh, 23×23×23 k-mesh for the density of states): 63 s on 16 vCPUs (AMD EPYC)."]}}